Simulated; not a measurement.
{"formula": "CuGaS2", "space_group": "I-42d", "property": "phonon-limited carrier mobility", "of": {"carriers": "electrons"}, "method": {"name": "Iterated Boltzmann equation with all phonons and electron–phonon matrix elements in PBEsol at the structure given, dipoles and quadrupoles included, on bands that our own script fitted to HSE06's, without spin–orbit coupling", "program": "ABINIT 10.8.3, and our DFT code for HSE06's bands", "known_error": "It leaves out defects, dopants and two-phonon scattering, and in our tests on ten mobilities it gave 0.7 to 3.2 times the measured value, and typically 1.7 times."}, "notes": ["The conductivity mass is the harmonic mean over three axes.", "Values without an axis are means over directions.", "The acoustic phonons' share is that of the resistivity's mean over directions, on the coarser mesh of wavevectors.", "The remaining notes are on the crystal's structure and ground state.", "r²SCAN puts Cu's and Ag's filled d levels too high, so such a compound's gap is typically 0.6 to 1.1 eV too narrow, and can close."], "caution": "Some of these results are doubtful; see the notes after them.", "structure": {"cell": {"a": 5.319, "c": 10.513}, "sites": [["Cu", "4a", 0, 0, 0], ["Ga", "4b", 0, 0, 0.5], ["S", "8d", 0.2501, 0.25, 0.125]], "relaxed_in": "r²SCAN", "starting_structure": "a measured one from the Crystallography Open Database"}, "values": {"drift_mobility_300K_cm2_per_V_s": 890, "drift_mobility_by_axis_300K_cm2_per_V_s": {"a": 910, "c": 840}, "weighted_mobility_300K_cm2_per_V_s": 78, "diffusion_coefficient_300K_cm2_per_s": 23, "momentum_relaxation_time_300K_fs": 110, "acoustic_branches_share_of_resistance_to_nearest_5_percent": 0, "conductivity_mass_300K_in_electron_masses": 0.21, "conductivity_mass_by_axis_300K_in_electron_masses": {"a": 0.21, "c": 0.2}, "density_of_states_mass_of_all_valleys_300K_in_electron_masses": 0.2, "effective_density_of_states_300K_1e19_per_cm3": 0.22, "modelled_seebeck_coefficient_at_1e18_per_cm3_300K_microvolt_per_K": -240, "modelled_highest_power_factor_300K_microwatt_per_cm_K2": 8.9, "electronic_permittivity": 6.8, "static_permittivity": 9.2, "highest_phonon_energy_meV": 48}, "measured": ["The measured static permittivity is 9.53, a mean over directions (quoted by Petousis et al., Scientific Data, 2017).", "A static permittivity can change greatly with temperature where a phonon is soft."], "ground_state": {"method": "r²SCAN", "program": "our DFT code", "energy_above_hull_meV_per_atom": 0, "magnetic_order": "none"}, "notes_on_the_results": {"notes": ["The electrons lie in one valley at Γ.", "The permittivities are PBEsol's, with its gap widened by 1.39 eV, as much as HSE06 widens it between PBEsol's edges. 1/ε∞ − 1/ε₀, together with the polar phonons' energy, sets how strongly those of long wavelength scatter. At shorter wavelengths the scattering keeps more of PBEsol's own screening.", "The Seebeck coefficient and the power factor are from a model with these carriers alone, in which the conductivity is a power of the energy, fitted to the Boltzmann equation's solution. The power factor is the highest within the doping that the model covers, at about 3 × 10¹⁸ per cm³. The model leaves out scattering by dopants, screening by their carriers, and phonon drag. In our tests on 19 samples of seven crystals, within the doping that it covers, it gave 0.3 to 1.4 times the measured Seebeck coefficients, and typically 0.8 times. It gave 1.2 to 6 times four measured power factors. With a third as many wavevectors the power factor is 10% higher.", "With PBEsol's own bands (conductivity mass 0.14 mₑ) and electronic permittivity (8.8), the mobility would be about 2.5 times as high. With a third as many wavevectors for the carriers, the mobility is 10% higher, so a finer mesh would probably lower it further. That is for the mean. The coarser mesh gives 980 in every direction.", "PBEsol's direct gap at the edge is only 0.76 eV, so it mixes the valence and conduction states too much, which tends to make the mobility too high."]}, "run_times": {"this_property": ["ABINIT, PBEsol search for band valleys with its ground state (8 atoms): 13 min on 32 vCPUs (AMD EPYC).", "ABINIT, PBEsol DFPT electron–phonon coupling with its ground state and iterative Boltzmann mobilities (8 atoms, 3×3×3 q-mesh, k-meshes up to 68×68×68 near the band edge): 3.1 h on 60 vCPUs (Intel Xeon)."]}}